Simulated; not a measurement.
{"compound": "In2(tBu)4(C2H6NO)2", "formula": "C20H48In2N2O2", "g_per_mol": 578.3, "ligands_with_charges_guessed_from_their_bond_lengths": {"tBu": "C[C-](C)C, bound by 1 C in the start", "C2H6NO": "CN(C)[O-], bound 1 by 1 O to 2 metal atoms, 1 by 1 N and 1 O to 2 metal atoms in the start"}, "crystal": "This packing is hypothetical. The start is the measured structure of Ga2(tBu)4(C2H6NO)2 (at 173 K, Mitzel et al., 2004, doi:10.1039/b311781b; COD 7013675), with its Ga replaced by In. A real crystal of the compound, if there is one, may pack or join in another way, which would probably make it less volatile. As it's used here, it's in P-1 and is made of molecules, with 2 C20H48In2N2O2 in a primitive cell.", "method": "Plane-wave PAW DFT in VASP 6.6.1, at 520 eV, without spin–orbit coupling. rev-vdW-DF2 relaxed the crystal, with its cell and in its starting symmetry unless a mode at Γ proved clearly unstable, and the free molecule. r²SCAN-D4, r²SCAN+rVV10 and, in all but the dearest crystals, PBE0-D4 are single points on those structures. The compound is taken to stay this crystal and to evaporate whole: melting, other crystal forms, the loss of a ligand and decomposition weren't calculated, so a value doesn't show that it can be sublimed. Each molecule is in a cube that keeps it over 9 Å from its images, with a dipole correction. The crystal's k-mesh is 2×2×1 for its energies, in a primitive cell of 8.7×11.2×14.5 Å, and repeats over at least 10.5 Å for its relaxation. PBE0's exact exchange is cut off at 7 Å in both phases. No other size of molecule was tried in the vapour. Its vibrations weren't calculated, so it has no vapour pressure, and the crystal's stability is untested.", "known_errors": ["In a check against measurements, rev-vdW-DF2 met our marks for enthalpies and temperatures, but missed our mark for changes between like compounds. They're mostly halides, carbonyls, cyclopentadienyls and β-diketonates, with no amide or alkoxide. Some vibrations, single points and gases' shapes were redone after its first scores.", "On 69 measured crystals the enthalpy's mean error was 13% in rev-vdW-DF2, 13% in r²SCAN-D4, 19% in r²SCAN+rVV10 and 11% in PBE0-D4, with biases of +8%, +3%, +17% and +3%. Part of that is the measurements', as two of one compound differ by 13% on average, in the 39 that have several. In rev-vdW-DF2 the change between 92 like pairs was off by 14 kJ/mol (81% of its mean size), with the right sign in 40 of the 53 changes of 10 kJ/mol or more.", "On 29, the kelvins at which a measured pressure is reached were off by 8%, 12%, 8% and 12%, in that order of methods, and the pressures by a mean 1.0, 1.6, 1.0 and 1.7 powers of ten. For the 16 metal-organics, hypothetical packings included, log10 of the calculated pressure over the measured one averaged +1.2, +1.9, +0.1 and +2.4, and 9 M(acac)3's entropies of sublimation were 12 to 20% too high, which r²SCAN+rVV10's high enthalpies offset.", "Hypothetical packings were off by 24% in 25 enthalpies and 15% in 6 temperatures, in rev-vdW-DF2. The worst temperature, ZrBr4's, was off by -44%.", "A second DFT program, our DFT code, repeated 44 early crystals' static energies on the same structures. It differed by a mean 1.5% in r²SCAN+rVV10, but was always lower in rev-vdW-DF2: by 4 to 7% for compounds with carbon, and by up to 18% for halides.", "In small crystals, 680 eV (six tested) or finer grids (five) moved the static energies by 0.6% at most. Another 3 Å on the least vacuum and the mesh's least repeat (eleven) moved them by up to 0.3%, or 2% in SbI3. A larger cell for the vibrations moved six crystals' entropies by up to 1.6%, and their lowest optical modes by up to 7%, but in 39 whose first cell had forces of over 0.04 eV/Å it moved the entropy by up to 6%, and in 17 of those a low mode by 10 to 58%. ", "For a random 30 early molecules of over 35 atoms, a longer search of the gas's shapes, from another seed, gained at most 0.6 kJ/mol (0.3% of the static energy). "], "spin": {"net_unpaired_electrons": "0", "about": "No other spin of the crystal's own molecule was calculated. The monomer's spin was chosen separately."}, "sublimation": [{"change": "In2(tBu)4(C2H6NO)2, crystal → In2(tBu)4(C2H6NO)2, gas", "static_energy_kJ_per_mol": {"rev-vdW-DF2": 142.9, "r²SCAN-D4": 128.1, "r²SCAN+rVV10": 149.8, "PBE0-D4": 119.5, "range": "30.3 kJ/mol, 22% of their mean size"}, "enthalpy_at_298_K_kJ_per_mol_guessed_as_2RT_less": {"rev-vdW-DF2": 137.9, "r²SCAN-D4": 123.1, "r²SCAN+rVV10": 144.8, "PBE0-D4": 114.5, "range": "30.3 kJ/mol, 23% of their mean size"}}, {"change": "1/2 In2(tBu)4(C2H6NO)2, crystal → InC10H24NO (the monomer), gas", "static_energy_kJ_per_mol": {"rev-vdW-DF2": 146.7, "r²SCAN-D4": 145.2, "r²SCAN+rVV10": 158.7, "PBE0-D4": 142.0, "range": "16.7 kJ/mol, 11% of their mean size"}, "enthalpy_at_298_K_kJ_per_mol_guessed_as_2RT_less": {"rev-vdW-DF2": 141.7, "r²SCAN-D4": 140.3, "r²SCAN+rVV10": 153.7, "PBE0-D4": 137.0, "range": "16.7 kJ/mol, 12% of their mean size"}}], "parts_of_the_first_static_energy_kJ_per_mol": {"parting_the_rigid_molecules_in_rev-vdW-DF2": 146.0, "their_relaxing_in_the_gas_in_rev-vdW-DF2": -3.1, "the_D4_term_of_r²SCAN-D4": 86.8, "the_D4_term_of_PBE0-D4": 134.3}, "in_rev-vdW-DF2": {"mean_bonds_Å": {"relaxed_crystal": {"In–O": 2.193, "In–C": 2.235, "In–N": 2.346}, "gas": {"In–O": 2.199, "In–C": 2.238, "In–N": 2.369}}, "crystal": {"density_g_per_cm3": 1.471, "short_contacts_between_molecules_Å": {"O···H": 2.46, "H···H": 2.23, "C···H": 2.95}, "space_group": "P-1", "hall_symbol": "-P 1", "cell_Å_and_degrees": [8.741, 11.211, 14.457, 73.675, 74.496, 81.243], "fractional_sites": "In 0.2067 0.4533 0.2572; In 0.3448 0.1291 0.2165; O 0.3358 0.4169 0.1160; O 0.2020 0.2467 0.3109; N 0.1027 0.1710 0.3986; N 0.4512 0.3118 0.1086; C 0.1429 0.1895 0.4846; C 0.9374 0.2144 0.3978; C 0.0599 0.6804 0.1310; C 0.8727 0.6020 0.2944; C 0.9172 0.4922 0.1593; C 0.4465 0.6243 0.2608; C 0.4592 0.4227 0.3894; C 0.2290 0.5807 0.4146; C 0.6122 0.0840 0.3361; C 0.6434 0.9451 0.2226; C 0.4318 0.9139 0.3812; C 0.0588 0.1711 0.1147; C 0.2685 0.0057 0.0679; C 0.0858 0.9662 0.2372; C 0.6002 0.3399 0.1248; C 0.4808 0.3024 0.0053; C 0.9947 0.5636 0.2080; C 0.3488 0.5223 0.3374; C 0.5241 0.0107 0.2951; C 0.1766 0.0651 0.1521; H 0.2692 0.1593 0.4823; H 0.0691 0.1325 0.5520; H 0.1206 0.2891 0.4876; H 0.9100 0.2016 0.3315; H 0.9118 0.3146 0.3985; H 0.8603 0.1586 0.4643; H 0.9605 0.7436 0.1049; H 0.1439 0.6571 0.0652; H 0.1210 0.7344 0.1614; H 0.7730 0.6627 0.2671; H 0.9239 0.6554 0.3307; H 0.8201 0.5213 0.3518; H 0.8210 0.5535 0.1278; H 0.8619 0.4100 0.2130; H 0.0034 0.4604 0.0981; H 0.5087 0.6688 0.2983; H 0.3713 0.6989 0.2213; H 0.5387 0.5872 0.2048; H 0.5247 0.4659 0.4260; H 0.5499 0.3773 0.3378; H 0.3934 0.3490 0.4475; H 0.2933 0.6201 0.4545; H 0.1523 0.5122 0.4712; H 0.1508 0.6579 0.3805; H 0.6918 0.0187 0.3795; H 0.5307 0.1367 0.3861; H 0.6884 0.1501 0.2769; H 0.7295 0.8801 0.2610; H 0.5850 0.8890 0.1923; H 0.7137 0.0113 0.1594; H 0.5157 0.8482 0.4213; H 0.3666 0.8570 0.3559; H 0.3453 0.9578 0.4354; H 0.1172 0.2457 0.0536; H 0.9741 0.1343 0.0862; H 0.9881 0.2149 0.1737; H 0.3342 0.0733 0.0038; H 0.1843 0.9667 0.0406; H 0.3548 0.9283 0.0924; H 0.9973 0.9302 0.2114; H 0.1657 0.8854 0.2648; H 0.0204 0.0043 0.3006; H 0.6427 0.4258 0.0697; H 0.6913 0.2614 0.1169; H 0.5771 0.3523 0.2002; H 0.3677 0.2902 0.9909; H 0.5665 0.2213 0.9955; H 0.5301 0.3885 0.9541"}, "gas": {"In2(tBu)4(C2H6NO)2": {"search": "The learned potential OrbMol-v2 relaxed 40 shaken starts, with any groups turned, and no other isomer tried. DFT relaxed the shape that it has in the crystal's start, and the potential's lowest. They ended within 0.3 kJ/mol.", "ligand_atoms_at_bonding_distance": "In has 2 C and 2 O; In has 2 C and 1 N and 1 O", "dipole_D": 1.99, "structure_Å": "In 1.339 1.393 -0.034; In -1.210 -1.474 0.030; O 1.807 -0.703 -0.311; O -0.789 0.669 -0.009; N -2.037 1.352 -0.303; N 1.118 -1.759 0.369; C -2.273 2.311 0.764; C -1.880 2.026 -1.582; C 3.714 1.871 -1.809; C 1.937 3.588 -2.213; C 1.683 1.273 -3.133; C 3.210 1.735 2.389; C 0.812 1.970 3.069; C 1.922 3.785 1.774; C -1.808 -1.081 3.115; C -2.228 -3.387 2.240; C -3.780 -1.515 1.646; C -0.766 -1.665 -3.080; C -1.738 -3.720 -2.027; C -3.146 -1.679 -2.318; C 1.525 -1.748 1.783; C 1.587 -3.003 -0.266; C 2.206 2.105 -1.966; C 1.835 2.269 1.978; C -2.320 -1.891 1.927; C -1.731 -2.188 -2.020; H -2.352 1.782 1.723; H -3.223 2.831 0.565; H -1.457 3.065 0.831; H -1.662 1.288 -2.364; H -1.059 2.777 -1.555; H -2.823 2.538 -1.829; H 4.242 2.169 -2.740; H 3.949 0.810 -1.622; H 4.147 2.468 -0.988; H 2.439 3.913 -3.149; H 2.319 4.227 -1.401; H 0.862 3.804 -2.335; H 2.215 1.555 -4.067; H 0.608 1.440 -3.312; H 1.837 0.195 -2.970; H 3.532 2.209 3.341; H 3.986 1.956 1.638; H 3.206 0.645 2.552; H 1.120 2.460 4.017; H 0.714 0.894 3.284; H -0.190 2.351 2.817; H 2.210 4.281 2.726; H 0.958 4.222 1.461; H 2.678 4.063 1.022; H -2.465 -1.250 3.994; H -1.801 0.002 2.915; H -0.790 -1.372 3.416; H -2.831 -3.626 3.141; H -2.612 -4.012 1.417; H -1.194 -3.708 2.452; H -4.398 -1.703 2.550; H -4.214 -2.109 0.826; H -3.893 -0.450 1.383; H 0.271 -1.999 -2.919; H -1.078 -2.027 -4.083; H -0.746 -0.566 -3.120; H -0.742 -4.150 -1.835; H -2.063 -4.090 -3.022; H -2.437 -4.138 -1.283; H -3.455 -2.006 -3.333; H -3.890 -2.075 -1.608; H -3.213 -0.579 -2.290; H 2.625 -1.820 1.849; H 1.057 -2.596 2.309; H 1.193 -0.810 2.243; H 1.336 -2.974 -1.332; H 1.096 -3.866 0.212; H 2.683 -3.082 -0.155"}, "InC10H24NO (the monomer)": {"search": "The learned potential OrbMol-v2 relaxed 48 shaken starts, with its groups turned and its ligands swung about the metal. DFT relaxed the shape that it has in the crystal's start, and the potential's lowest. The second ended lower, by 8.0 kJ/mol.", "net_unpaired_electrons": 0, "ligand_atoms_at_bonding_distance": "In has 2 C and 1 N and 1 O", "dipole_D": 2.08, "structure_Å": "In -0.114 0.171 0.055; O 0.532 0.170 -1.994; N 1.086 -1.092 -1.505; C 2.539 -1.042 -1.663; C 0.513 -2.178 -2.301; C -2.117 -2.139 0.563; C -2.930 -0.407 -1.065; C -2.875 0.096 1.387; C 2.014 2.364 0.491; C 2.325 0.351 1.961; C 0.499 1.987 2.450; C -2.178 -0.645 0.243; C 1.307 1.309 1.340; H 2.938 -0.195 -1.094; H 2.800 -0.908 -2.730; H 2.981 -1.977 -1.285; H -0.578 -2.166 -2.201; H 0.903 -3.142 -1.939; H 0.774 -2.044 -3.368; H -3.147 -2.539 0.672; H -1.589 -2.342 1.509; H -1.625 -2.723 -0.231; H -3.961 -0.811 -0.982; H -2.448 -0.895 -1.926; H -3.017 0.665 -1.304; H -3.913 -0.280 1.501; H -2.941 1.181 1.206; H -2.367 -0.054 2.354; H 1.306 3.088 0.057; H 2.584 1.926 -0.342; H 2.725 2.936 1.123; H 3.022 0.918 2.614; H 2.938 -0.166 1.206; H 1.845 -0.417 2.590; H 1.178 2.573 3.103; H -0.023 1.259 3.092; H -0.253 2.688 2.052"}}}, "doubts": ["In is larger than Ga, and has few and small ligands here, so the real compound may well form bridges, and be far less volatile."], "run_times": ["r²SCAN single point on a molecule, to choose its spin, in VASP (74 atoms): 59 s on 32 vCPUs (Intel Xeon).", "rev-vdW-DF2 relaxation of a crystal and its cell in VASP (148 atoms): 1,328 s on 16 vCPUs (AMD EPYC).", "single points on a crystal, up to r²SCAN+rVV10, in VASP (148 atoms): 566 s on 16 vCPUs (Intel Xeon).", "single points on a crystal, up to PBE0, in VASP (148 atoms): 4,039 s on 16 vCPUs (AMD EPYC).", "rev-vdW-DF2 single point on a molecule in its crystal's shape, in VASP (74 atoms): 127 s on 32 vCPUs (AMD EPYC).", "a search of a molecule's shapes, with the learned potential OrbMol-v2, 3 runs (37 to 74 atoms): 98 to 463 s each on 8 vCPUs (AMD EPYC, Intel Xeon).", "rev-vdW-DF2 relaxation of a molecule in VASP, 2 runs (74 atoms): 816 to 830 s each on 32 vCPUs (AMD EPYC, Intel Xeon).", "single points on a molecule, up to r²SCAN+rVV10, in VASP (74 atoms): 397 s on 32 vCPUs (Intel Xeon).", "single points on a molecule, up to PBE0, in VASP (74 atoms): 1,143 s on 32 vCPUs (AMD EPYC).", "r²SCAN single point on a molecule, to choose its spin, in VASP (37 atoms): 64 s on 16 vCPUs (AMD EPYC).", "rev-vdW-DF2 relaxation of a molecule in VASP, 2 runs (37 atoms): 283 to 1,127 s each on 16 vCPUs (AMD EPYC, Intel Xeon).", "single points on a molecule, up to r²SCAN+rVV10, in VASP (37 atoms): 267 s on 16 vCPUs (Intel Xeon).", "single points on a molecule, up to PBE0, in VASP (37 atoms): 286 s on 16 vCPUs (AMD EPYC)."]}